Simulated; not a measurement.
{"formula": "HfNb2Te4Se2", "space_group": "P3m1", "property": "magnetic ground state among collinear orders", "method": {"name": "r²SCAN+rVV10", "program": "dft", "known_error": "On metals with no moment on V to Ni or in an f shell in our tests, it told rightly whether a magnet has a net moment or is an antiferromagnet in 4 of 7, gave moments to 7 of 18 that have no magnetic order, and made weak magnets' moments several times too large. Its competing phases and elements may have used any of our builds. Put on one zero, their energies agreed within 0.13 meV per atom in nine of ten, but about one magnetic run in fifty ended in another state."}, "notes": ["The moments are spins alone, and a site's is that within a sphere whose radius is about 0.4 of its atom's shortest bond.", "A label such as Nb1 counts that element's sites, in the structure's order.", "The values with spin–orbit coupling rest on a further run, with no atom moved and the spins started along c. All the others leave it out.", "r²SCAN+rVV10 can give a metal moments that are too large, or that the real one lacks, and can choose the wrong order."], "caution": "Some of these results are doubtful; see the notes after them.", "values": {"magnetic_order": "ferromagnetic", "kind_of_order_is_decided_in_this_method": false, "net_moment_μB_per_formula_unit": 1.82, "magnetisation_T": 0.085, "site_moments_μB": {"Nb1": 0.64, "Nb2": 0.63}, "spin_polarisation_at_fermi_level_percent": -8, "with_spin_orbit": {"sizes_of_spin_moments_μB": {"Nb": 0.62}, "net_spin_moment_μB_per_formula_unit": 1.78}, "without_it_on_the_same_k_points": {"sizes_of_spin_moments_μB": {"Nb": 0.64}, "net_spin_moment_μB_per_formula_unit": 1.83}, "list_of_orders": [{"order": "spins opposed in none of the Nb1–Nb1 pairs at 3.68 Å, none of the Nb1–Nb2 pairs at 7.37 Å and all at 14.39 Å", "energy_meV_per_magnetic_atom": -0.2}, {"order": "parallel spins", "energy_meV_per_magnetic_atom": 0}, {"order": "spins opposed in none of the Nb1–Nb1 pairs at 3.68 Å, all of the Nb1–Nb2 pairs at 7.37 Å and all at 14.39 Å", "energy_meV_per_magnetic_atom": 2.3}]}, "structure": {"cell": {"a": 3.682, "c": 21.294}, "sites": [["Hf", "1a", 0, 0, 0], ["Nb", "1a", 0, 0, 0.3485], ["Nb", "1b", "1/3", "2/3", 0.6799], ["Te", "1a", 0, 0, 0.5939], ["Te", "1a", 0, 0, 0.7661], ["Te", "1b", "1/3", "2/3", 0.2622], ["Te", "1b", "1/3", "2/3", 0.4345], ["Se", "1b", "1/3", "2/3", 0.0778], ["Se", "1b", "1/3", "2/3", 0.9219]], "relaxed_in": "r²SCAN+rVV10", "starting_structure": "a calculated one from the Alexandria database"}, "ground_state": {"method": "r²SCAN+rVV10", "program": "dft", "energy_above_hull_meV_per_atom": 79}, "notes_on_the_results": {"notes": ["By their coarse meshes of k-points, the list's energies can be several meV off.", "The polarisation is averaged over about 0.1 eV, and is negative since it favours the minority spin.", "The magnetic order is undecided, since the lowest states are too close to rank with confidence. One of them has opposed spins and no net moment, and the values are for another.", "No state is clearly lower than this one, of those found from 13 collinear starts. The list's distances and energies, per Nb, are from rougher runs with fewer k-points, on the structure relaxed from parallel spins. With the two compared states relaxed and with the full k-points, the best other state lies 0.1 meV per Nb lower. That is so slight that parallel spins are shown by convention. The list leaves out further states, from +2.8 up."]}}